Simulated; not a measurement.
{"formula": "CaGeTe2", "space_group": "Pm", "property": "spontaneous polarisation and its reversal", "method": {"name": "r²SCAN+rVV10, by the Berry phase along a path from a relaxed non-polar structure, at 0 K", "program": "The DFT code, with our own scripts for that structure, the path, the branch and the barrier", "known_error": "In our tests on 22 ferroelectric phases, the polarisation at 0 K was typically 28% from the one measured at finite temperature and usually too high, by half or more in all five with barriers under 5 meV per atom. At worst it was 6.6 times the measured one in SrBi₂Ta₂O₉ and 3.5 times in Sn₂P₂S₆, or 1.9 and 2.3 times other published values, which we took up only after seeing those misses. No measurement tests the barrier or the field."}, "notes": ["The polarisation is the change from the reference, a non-polar structure halfway to the reversed crystal, on the one branch that the Berry phase follows over 5 points of a path from there to the crystal, which are interpolated and not relaxed. It is the charge that this route carries, and one that moves other atoms, or turns whole molecules, can give another size or the opposite sign.", "The components add as vectors along the cell's oblique axes, and so aren't projections.", "The reference was relaxed with its symmetry held, and is given with its own axes, origin and order of sites.", "The shifts of the crystal's sites run from the reference to the crystal, and are measured from the mean of the Te atoms.", "The reference is the top of the path. Another route could be easier.", "The ideal field comes from the path's steepest slope of the energy against the polarisation, with the whole crystal turning over at once. Real crystals switch at far lower fields, by moving the walls between domains, if they don't break down first.", "References were sought only in the crystal's primitive cell. An antipolar order that needs a larger cell wasn't tried, and could lie far lower, even below the crystal.", "The values leave out spin–orbit coupling.", "The remaining notes are on the crystal's structure and ground state.", "Without spin–orbit coupling, a narrow gap in r²SCAN+rVV10 of a compound of Sb, Te, Hg or Tl can be too wide as well as too narrow."], "caution": "Some of these results are doubtful; see the notes after them.", "values": {"spontaneous_polarisation_μC_per_cm2": 36.0, "switching_barrier_upper_bound_meV_per_atom": 36.0, "polar_well_depth_upper_bound_meV_per_atom": 36.0, "ideal_switching_field_upper_bound_MV_per_cm": 9.7, "its_components_along_the_axes_μC_per_cm2": {"a": -27.6, "c": 22.1}, "quanta_between_branches_μC_per_cm2": {"a": 58.9, "c": 82.6}, "shifts_along_the_polarisation_Å": {"Ca": 0.04, "Ge": 0.48, "Te1": 0.0, "Te2": 0.0}, "reference_band_gap_eV": 0.73, "reference_energy_above_the_crystal_meV_per_atom": 36.0, "reference_structure": {"space_group": "P4/mmm", "cell": {"a": 4.356, "c": 6.191}, "sites": [["Ca", "1a", 0, 0, 0], ["Ge", "1d", 0.5, 0.5, 0.5], ["Te", "1b", 0, 0, 0.5], ["Te", "1c", 0.5, 0.5, 0]]}}, "structure": {"cell": {"a": 4.486, "b": 4.326, "c": 6.294, "beta": 92.11}, "sites": [["Ca", "1a", 0, 0, 0], ["Ge", "1b", 0.4257, 0.5, 0.5452], ["Te", "1a", 0.0147, 0, 0.5034], ["Te", "1b", 0.4964, 0.5, 0.988]], "relaxed_in": "r²SCAN+rVV10", "starting_structure": "a calculated one from the Alexandria database"}, "ground_state": {"method": "r²SCAN+rVV10", "program": "dft", "energy_above_hull_meV_per_atom": 47, "magnetic_order": "none"}, "notes_on_the_results": {"notes": ["Those differ slightly, which adds to the error of any difference between the runs, and can by itself fail a check.", "The path has a gap at every point that was calculated.", "The search went on to far references, which take a large shear, or a shift of over 1.2 Å for some atom or 0.56 Å as a root mean square, but any that DFT was given couldn't be relaxed, or changed too far as it relaxed."]}, "run_times": {"this_property": ["r²SCAN+rVV10 relaxation, 4 runs (4 atoms): from 7 s (72 k-points, 5 steps) to 23 s (72 k-points, 21 steps) on 4 vCPUs (Intel Xeon), summing to 50 s.", "r²SCAN+rVV10 relaxation, 2 runs (4 atoms, 4 steps): 6 s (288 k-points) and 14 s (360 k-points) on 16 vCPUs (AMD EPYC).", "r²SCAN+rVV10 single point with band energies, 2 runs (4 atoms, 200 k-points): 8 s (bands at 35 k-points) and 9 s (bands at 260 k-points) on 4 vCPUs (Intel Xeon).", "r²SCAN+rVV10 single point with Berry-phase polarisation (4 atoms, 968 k-points): 18 s on 16 vCPUs (AMD EPYC).", "r²SCAN+rVV10 single point with Berry-phase polarisation, 4 runs (4 atoms, 968 k-points): 11 to 13 s each on 16 vCPUs, summing to 49 s.", "Together these used 28 vCPU-minutes."]}}